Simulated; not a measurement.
{"formula": "Sr2PdF6", "space_group": "Cmce", "property": "electric field gradients and quadrupole couplings", "method": {"name": "r²SCAN", "program": "dft", "known_error": "In our tests on 74 crystals, 83 quadrupole couplings of various elements lay typically 10% from the measured ones, and within 25% four times in five, though small ones can be far off."}, "notes": ["The gradients are for atoms at rest. Vzz is the tensor's principal value of largest size. A coupling is the size of eQVzz/h, for the isotope's tabulated quadrupole moment Q (Stone, IAEA, INDC(NDS)-0833, 2021). A site's number counts its element's sites in the structure's order.", "The remaining notes are on the crystal's structure and ground state.", "In our tests on compounds of Rh, Ir, Pd, Pt or Au with oxygen or a halogen, the gap in r²SCAN was typically 30 to 50% narrower than HSE06's, which may itself be too wide."], "caution": "Some of these results are doubtful; see the notes after them.", "values": {"sites": {"Sr": {"Vzz_1e21_V_per_m2": 2.35, "asymmetry": 0.7, "Vzz_axis": "along a", "isotope": "87Sr", "quadrupole_coupling_size_MHz": 17.3, "highest_NQR_line_MHz": 2.77}, "Pd": {"Vzz_1e21_V_per_m2": null}, "F1": {"Vzz_1e21_V_per_m2": 0.62, "asymmetry": 0.86}, "F2": {"Vzz_1e21_V_per_m2": 13.0, "asymmetry": 0.2}}}, "structure": {"cell": {"a": 16.567, "b": 5.811, "c": 5.806}, "sites": [["Sr", "8d", 0.3362, 0, 0], ["Pd", "4a", 0, 0, 0], ["F", "8e", 0.25, 0.2417, 0.25], ["F", "16g", 0.0861, 0.1673, 0.8322]], "relaxed_in": "r²SCAN", "starting_structure": "a guess, made by putting other elements into another crystal's structure, and relaxing or resizing it with learned potentials"}, "ground_state": {"method": "r²SCAN", "program": "dft", "energy_above_hull_meV_per_atom": 1, "magnetic_order": "none"}, "notes_on_the_results": {"notes": ["In 10²¹ V/m², Vzz comes out as −32.7 (asymmetry 0.05) at Pd. That isn't given as a value, since it's what is left of large parts that cancel, on which our codes have disagreed.", "Where the asymmetry is near 1, Vzz's sign and axis say little."]}, "run_times": {"this_property": ["r²SCAN single point with electric field gradients (18 atoms, 160 k-points): 17 s on 4 vCPUs (AMD EPYC)."]}}